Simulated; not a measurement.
{"formula": "Cu6TiMoSe8", "space_group": "P-42m", "property": "orbital make-up of the electronic states", "method": {"name": "r²SCAN, with Löwdin's projections of the states", "program": "our DFT code", "known_error": "In our tests on 61 crystals, our DFT code and VASP agreed within 0.05 eV on a centre and 1 point on a share nine times in ten, but another choice of orbitals often changes a share by 10 to 60% of itself, and typically moves a centre by 0.1 eV, or by 0.3 for an early metal's d and 0.7 for a metal's p."}, "notes": ["Our DFT code projects the states on free atoms' orbitals, made orthogonal by Löwdin's method, and our own script averages over energy, so counts and shares are approximate.", "A shell's centre is the mean energy of the middle 80% of its filled states, over all its element's atoms, and its marks are the means around their 10% and 90% points. Its count includes its share of the bonds, so a formally empty shell has one too.", "Energies are from the Fermi level, and states are counted down to −12 eV, or −17 for Ti 3d, Mo 4d and Se 4p. A shell may have gaps between its marks, so its centre is a mean and needn't be a level. Weight in a distant band can pull a mark far out, and the centre too.", "Densities of states are of both spins, and are converged to about 5%, except beside narrow peaks and in dips. Those at the Fermi level are averaged over about 0.1 eV, so beside a steep edge they take in its tail.", "The rest of the states lies in shells that aren't named, such as most elements' outer s, or in no orbital, as between the atoms. Most metals' empty p shells aren't projected on, so their neighbours' counts and shares take in part of that weight.", "These states are calculated without spin–orbit coupling, which would split Se 4p.", "The remaining notes are on the crystal's structure and ground state.", "r²SCAN puts Cu's and Ag's filled d levels too high, so such a compound's gap is typically 0.6 to 1.1 eV too narrow, and can close."], "structure": {"cell": {"a": 5.605, "c": 11.167}, "sites": [["Cu", "2e", 0.5, 0, 0], ["Cu", "2f", 0.5, 0, 0.5], ["Cu", "2g", 0, 0, 0.2494], ["Ti", "1a", 0, 0, 0], ["Mo", "1c", 0, 0, 0.5], ["Se", "4n", 0.2461, 0.2461, 0.3748], ["Se", "4n", 0.2499, 0.2499, 0.8746]], "relaxed_in": "r²SCAN", "starting_structure": "a calculated one, made by putting other elements into a structure from the Materials Project or the Crystallography Open Database and relaxing it with the learned potential PET-OMat"}, "values": {"filled_shells": {"Cu 3d": {"electrons_per_atom": 9.7, "centre_eV": -2.94, "lower_mark_eV": -4.6, "upper_mark_eV": -1.4}, "Ti 3d": {"electrons_per_atom": 2.9, "centre_eV": -2.34, "lower_mark_eV": -6.5, "upper_mark_eV": -0.7}, "Mo 4d": {"electrons_per_atom": 5.3, "centre_eV": -4.44, "lower_mark_eV": null, "upper_mark_eV": -2.2}, "Se 4p": {"electrons_per_atom": 4.6, "centre_eV": -3.83, "lower_mark_eV": -5.9, "upper_mark_eV": -1.2}}, "states_at_the_fermi_level_per_eV_per_atom": 0.12, "mean_states_per_eV_per_atom_in_ranges_from_the_fermi_level": {"−1.5 to 0 eV": 0.56, "−0.3 to 0 eV": 0.12, "0 to 0.3 eV": 0.42, "0 to 1.5 eV": 0.42}, "shares_at_the_fermi_level_percent": {"Mo 4d": 42, "Se 4p": 33, "Cu 3d": 19, "Ti 3d": 1, "the rest": 5}, "states_at_the_fermi_level_per_eV_per_atom_of_its_element": {"Cu 3d": 0.061, "Ti 3d": 0.015, "Mo 4d": 0.81, "Se 4p": 0.08}}, "ground_state": {"method": "r²SCAN", "program": "our DFT code", "energy_above_hull_meV_per_atom": 0, "magnetic_order": "none"}, "notes_on_the_results": {"notes": ["Part of Mo 4d lies far down, among the s bands, which pull its lower mark down to −8.3 eV, so that isn't given as a value.", "Within 1.5 eV of the Fermi level the density of states, per eV and atom and averaged over about 0.1 eV, is highest (1.30) at the lower end of that range. Within 1.5 eV of the Fermi level it is lowest (0.000) at the upper end of that range."]}, "run_times": {"this_property": ["Our DFT code, r²SCAN single point with density of states (16 atoms, 196 k-points, 864-point k-mesh for the density of states): 82 s on 16 vCPUs (AMD EPYC)."]}}